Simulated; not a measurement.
{"formula": "Ni3TeO6", "space_group": "R3", "property": "a magnetic insulator's quasiparticle gap, and each spin's band edges", "method": {"name": "spin-polarised G₀W₀, starting from the crystal as relaxed in r²SCAN+U (U = 2.4 eV on Ni)", "program": "VASP 6.6.1", "settings": {"start": "r²SCAN"}, "as_run": ["G₀W₀ from r²SCAN, by VASP, on its structure and magnetic order from r²SCAN+U, with the screening's full dependence on frequency and without spin–orbit coupling or phonons. The d orbitals of Ni are filled as in the ground state, but neither r²SCAN nor G₀W₀ has a U.", "The shifts are those of like states in self-consistent r²SCAN+U, at the edges' k-points and others near them in energy. That run has a U of 4 eV, starts from the collinear filling of the d orbitals, and tries no other."], "by_quantity": ["band gap, least direct gap: G₀W₀ from r²SCAN", "band gap: G₀W₀ from r²SCAN with spin–orbit coupling"], "spin_orbit_shift_from": {"band gap": "r²SCAN+U"}, "in_general": "One step of many-body perturbation theory corrects each spin's band edges, in the ground state's magnetic order. Multiplets and phonons are left out, as is spin–orbit coupling unless named. Against 15 magnets' measured, mostly optical gaps, G₀W₀ from r²SCAN missed by 0.35 eV on average. From HSE06 it was near for Mn²⁺, and otherwise 0.8–1.8 eV too wide. In one more, nearly gapless in r²SCAN, both were far too narrow. VASP calculates every self-energy. Our own scripts extrapolate its results in mesh and basis, carry the basis's effect from state to state by a fit, interpolate between k-points, and add spin–orbit shifts from r²SCAN+U, or else PBEsol+U.", "caveats": ["In our tests from r²SCAN on three crystals with straight Ni–O–Ni or Ni–F–Ni links, finding the basis's effect with parallel spins left the gap 0.2 to 0.35 eV too narrow.", "In tests on several magnets, a second GW code with other pseudopotentials gave gaps up to 0.6 eV wider or narrower, which the stated numerical error doesn't cover."]}, "notes": ["G₀W₀ from r²SCAN, by VASP, on its structure and magnetic order from r²SCAN+U, with the screening's full dependence on frequency and without spin–orbit coupling or phonons. The d orbitals of Ni are filled as in the ground state, but neither r²SCAN nor G₀W₀ has a U.", "In our tests from r²SCAN on three crystals with straight Ni–O–Ni or Ni–F–Ni links, finding the basis's effect with parallel spins left the gap 0.2 to 0.35 eV too narrow."], "caution": "Some of these results are doubtful; see the notes after them.", "structure": {"cell": {"a": 5.117, "c": 13.805}, "sites": [["Ni", "3a", 0, 0, 0], ["Ni", "3a", 0, 0, 0.2026], ["Ni", "3a", 0, 0, 0.4933], ["Te", "3a", 0, 0, 0.694], ["O", "9b", 0.0309, 0.6916, 0.7641], ["O", "9b", 0.0406, 0.3706, 0.2694]], "relaxed_in": "r²SCAN+U (U = 2.4 eV on Ni)", "starting_structure": "a measured one from the Crystallography Open Database"}, "values": {"band_gap_by_G₀W₀_from_r²SCAN_in_eV": 2.74, "least_direct_gap_within_one_spin_by_G₀W₀_from_r²SCAN_in_eV": 2.82, "splitting_of_the_conduction_edge_between_the_spins_by_G₀W₀_from_r²SCAN_in_eV": 0, "splitting_of_the_valence_edge_between_the_spins_by_G₀W₀_from_r²SCAN_in_eV": 0, "edges_in_opposite_spins_by_G₀W₀_from_r²SCAN": false, "band_gap_of_the_r²SCAN_run_from_which_G₀W₀_starts_in_eV": 1.78, "margin_from_the_conduction_edge_up_to_the_lowest_empty_d_level_by_G₀W₀_from_r²SCAN_in_eV": 1.01, "band_gap_by_G₀W₀_from_r²SCAN_with_spin–orbit_coupling_in_eV": 2.74, "splitting_of_the_conduction_edge_between_the_spins_by_G₀W₀_from_r²SCAN_with_spin–orbit_coupling_in_eV": 0, "margin_from_the_conduction_edge_up_to_the_lowest_empty_d_level_by_G₀W₀_from_r²SCAN_with_spin–orbit_coupling_in_eV": 1.0}, "notes_on_the_results": {"notes": ["Band gap by G₀W₀: 2.74 eV, indirect. The least direct gap is 2.82 eV. That is in the zone of the magnetic cell, which is twice as large as the crystal's primitive cell and folds its bands.", "By their charge within the atoms' spheres, at the nearest k-points that were calculated, the states at the top are 58% Ni d and 33% O p, and those at the bottom 24% O p, 19% Te s and 17% O s. At the k-points that were calculated, the lowest empty level with 35% or more of its charge in d orbitals lies 1.01 eV above the bottom. It has 52% in them, with most on Ni. In r²SCAN that margin is 0.53 eV. In these runs r²SCAN's own gap is 1.78 eV. The electrons' permittivity ε∞, in the RPA on r²SCAN's orbitals, is 5.1 on the finest mesh. The quasiparticles' weights Z are 0.69 at the top and 0.80 at the bottom.", "Convergence: meshes of 8 and 16 k-points, with the screening and the empty bands cut off at 100 eV, put the two edge states 2.90 eV apart. Extrapolating the mesh changes that by 0.00 eV, and extrapolating the basis by −0.16 eV. These steps are numerical, and only their sum is G₀W₀'s gap. The basis's effect was found on a coarse mesh, in the chemical cell with parallel spins, with cutoffs of up to 400 eV, and carried to these states by a fit on their orbitals. The gap's numerical error is about ±0.17 eV, mostly from the basis.", "With spin–orbit coupling and the spins along c, the gap is 2.74 eV and the lowest empty d level lies 1.00 eV above the bottom. The shifts are those of like states in self-consistent r²SCAN+U, at the edges' k-points and others near them in energy. That run has a U of 4 eV, starts from the collinear filling of the d orbitals, and tries no other."], "on_the_method": {"caveats": ["Its least direct gap is in the zone of its magnetic cell, which is larger than the crystal's primitive cell and folds its bands, so an indirect gap can appear direct.", "The gap's numerical error is about ±0.17 eV, mostly from the basis."], "uncertainty_of_the_calculation": {"band gap": "0.17 eV"}}}, "run_times": {"this_calculation": ["VASP, G₀W₀@r²SCAN quasiparticle energies with ground states in r²SCAN+U and r²SCAN, 4 runs (spin-polarised): from 2.3 min (10 atoms, 4 k-points, 288 bands, 100 eV screening cutoff) to 20 min (20 atoms, 16 k-points, 592 bands, 100 eV screening cutoff) on 16 vCPUs (AMD EPYC), summing to 48 min.", "VASP, G₀W₀@r²SCAN quasiparticle energies with ground states in r²SCAN+U and r²SCAN (10 atoms, 4 k-points, 1,952 bands, 400 eV screening cutoff, spin-polarised): 29 min on 32 vCPUs (AMD EPYC).", "VASP, r²SCAN+U band energies with and without spin–orbit coupling, including ground states in r²SCAN+U and r²SCAN (20 atoms, 4 k-points, spin-polarised): 25 min on 16 vCPUs (AMD EPYC).", "Together these used 35 vCPU-hours."]}}